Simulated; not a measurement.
{"formula": "HfS2", "space_group": "R-3m", "property": "pair of antisites", "of": {"defect": "Hf and S on each other's sites", "charge": 0}, "method": {"name": "r²SCAN+rVV10 supercell, relaxed in a fixed cell", "program": "dft", "known_error": "It wasn't checked against measurement; in our tests larger cells changed it by up to 0.52 eV, and may change it by more where the two atoms aren't neighbours or leave their sites."}, "notes": ["Only the neutral defect was calculated, though in a crystal with a gap a charged one may cost less.", "An element's sites are numbered in the order in which the structure lists them.", "The values leave out spin–orbit coupling.", "The remaining notes are on the crystal's structure and ground state.", "The gap in r²SCAN+rVV10 is typically 20 to 30% too narrow, by our tests."], "structure": {"cell": {"a": 3.632, "c": 35.655}, "sites": [["Hf", "6c", 0, 0, 0.0824], ["S", "6c", 0, 0, 0.2106], ["S", "6c", 0, 0, 0.3755]], "relaxed_in": "r²SCAN+rVV10", "starting_structure": "a calculated one from the Alexandria database"}, "values": {"energy_to_exchange_two_nearby_atoms_eV": null}, "ground_state": {"method": "r²SCAN+rVV10", "program": "dft", "energy_above_hull_meV_per_atom": 0, "magnetic_order": "none"}, "notes_on_the_results": {"notes": ["Its energy isn't settled. Of the 34 atoms over 5.1 Å away, it moves 34 by more than the 0.5 Å that is allowed. The largest such move is S's 1.20 Å, so the supercell may be too small for it, or the crystal unstable. In a supercell of 72 atoms that repeats every 12.6 Å, the calculation gave 7.14 eV for the exchange of Hf–S1 (4.57 Å). A lone swap's energy in this crystal may be very different, so nothing here counts as a value. Hf–S2 (2.54 Å), Hf–S1 (2.54 Å) and Hf–S2 (4.43 Å) don't count, since on relaxing one of the two atoms goes back to its own site, or to another site of its element, or a like atom takes the site that it left. But the exchange of Hf–S2 (2.54 Å) then leaves another defect, with an atom of Hf 2.5 Å from the nearest Hf site. That takes only about 2.4 eV, on the relaxation's k-points and with no further check, so the crystal may disorder more easily than its swap suggests."]}, "run_times": {"this_property": ["The learned potential PET-OMat, relaxations of a supercell with an antisite pair, 2 runs (72 atoms): 52 s (2 defect positions) and 2.2 min (4 defect positions) on 16 vCPUs (AMD EPYC).", "r²SCAN+rVV10 relaxation in a fixed cell, 6 runs (72 atoms, 8 k-points): from 78 s (6 steps) to 5.6 min (25 steps) on 16 vCPUs (AMD EPYC), summing to 19 min.", "r²SCAN+rVV10 single point, 12 runs (72 atoms): from 48 s (12 k-points) to 2.5 min (8 k-points, spin-polarised) on 16 vCPUs (AMD EPYC), summing to 19 min.", "r²SCAN+rVV10 single point, 2 runs (6 atoms): 10 s (96 k-points) and 19 s (144 k-points) on 4 vCPUs (AMD EPYC).", "Together these used 11 vCPU-hours.", "Its runs, timed or not, include those on the perfect crystal."]}}